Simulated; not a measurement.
{"formula": "Cs2AuHI6", "space_group": "I4/mmm", "property": "relaxed structure and formation energy", "method": {"name": "r²SCAN+rVV10", "program": "dft"}, "notes": ["A learned potential took the relaxation's first steps, and DFT finished it. No distortion of lower symmetry was looked for, except any that an order of spins or orbitals brings, so the crystal may be unstable against one.", "The values with spin–orbit coupling rest on a further run, with no atom moved. All the others leave it out.", "The hull is built from a list of measured and predicted phases of these elements, in the same method. Most of those were relaxed by a learned potential and then loosely by DFT, which in a few left the potential's cell as it was.", "In our tests the cohesive energies of 22 transition metals missed by 0.4 eV per atom on average, and a compound carries its elements' errors in proportion.", "A label such as I1 counts that element's sites, in the structure's order.", "The formation energy is relative to bcc Cs, fcc Au, H₂ molecules and solid I₂.", "Our list of phases has no other structure of this formula, so none was compared.", "With spin–orbit coupling a gap in r²SCAN+rVV10 is usually too narrow, so it needn't be nearer the real one than the gap without."], "caution": "Some of these results are doubtful; see the notes after them.", "values": {"formation_energy_eV_per_atom": -0.786, "energy_above_hull_meV_per_atom": 6, "cohesive_energy_eV_per_atom": 2.43, "band_gap_eV": 0.98, "gap_is_direct": false, "least_direct_gap_eV": 1.0, "density_g_per_cm3": 5.18, "volume_Å3_per_atom": 39.26, "magnetic_order": "none", "formation_energy_with_spin_orbit_eV_per_atom": -0.777, "band_gap_with_spin_orbit_eV": 0.83, "least_direct_gap_with_spin_orbit_eV": 0.97, "dimensions_of_bonding": 3, "is_polar": false, "nearest_neighbours_Å": {"H–I": 1.92, "Au–I": 2.65, "Cs–I": 4.07}, "neighbours": {"Cs": "12 I (8 at 4.07 and 4 at 4.33 Å) [distorted CsI₁₂ cuboctahedron]", "Au": "6 I (4 at 2.65 and 2 at 3.50 Å) [AuI₄ square]", "H": "2 I at 1.92 Å (180° apart)", "I1": "1 H at 1.92 Å, 1 Au at 3.50 Å and 4 Cs at 4.33 Å", "I2": "1 Au at 2.65 Å and 4 Cs at 4.07 Å"}, "lowest_mixture_of_other_formulas": [{"formula": "CsAuI3", "space_group": "I4/mmm", "share_of_atoms": 0.5, "formation_energy_eV_per_atom": -0.82, "structure_is_from": "the Materials Project"}, {"formula": "CsI3", "space_group": "Pnma", "share_of_atoms": 0.4, "formation_energy_eV_per_atom": -0.954, "structure_is_from": "the Materials Project"}, {"formula": "H2", "space_group": "I4/mmm", "share_of_atoms": 0.1, "formation_energy_eV_per_atom": -0.004, "structure_is_from": "the Materials Project"}], "energy_above_that_mixture_meV_per_atom": 6}, "structure": {"cell": {"a": 8.506, "c": 10.851}, "sites": [["Cs", "4d", 0, 0.5, 0.25], ["Au", "2a", 0, 0, 0], ["H", "2b", 0, 0, 0.5], ["I", "4e", 0, 0, 0.3228], ["I", "8h", 0.2206, 0.2206, 0]], "relaxed_in": "r²SCAN+rVV10", "before_relaxation": {"source": "a calculated one from the Alexandria database", "space_group": "I4/mmm", "cell": {"a": 8.731, "c": 11.343}, "sites": [["Cs", "4d", 0, 0.5, 0.25], ["Au", "2a", 0, 0, 0], ["H", "2b", 0, 0, 0.5], ["I", "4e", 0, 0, 0.3299], ["I", "8h", 0.2172, 0.2172, 0]]}}, "notes_on_the_results": {"notes": ["No moments survive from a start with parallel spins.", "The band gap is indirect, from Γ to the zone-boundary point k = (0.5, 0.5, 0.5). The least direct gap lies at the zone-boundary point k = (0.5, 0.5, 0). Here k is in the reciprocal axes of the conventional cell.", "In our tests on compounds of Rh, Ir, Pd, Pt or Au with oxygen or a halogen, so narrow a gap in r²SCAN+rVV10 was typically 45 to 65% narrower than HSE06's, which may itself be too wide."], "on_the_method": {"known_error": "On compounds with a large volume per atom in our tests, it missed measured formation enthalpies by 0.06 eV per atom and volumes by 1.7% on average. Its competing phases and elements may have used any of our builds. Put on one zero, their energies agreed within 0.13 meV per atom in nine of ten, but about one magnetic run in fifty ended in another state."}}, "run_times": {"relaxation_and_ground_state": ["The learned potential PET-MAD, first guess at the structure, which DFT may not use (10 atoms): 10 s on 4 vCPUs (Intel Xeon).", "r²SCAN+rVV10 single point, 2 runs (10 atoms): 12 s (16 k-points) and 15 s (3×3×3 k-mesh, spin-polarised) on 4 vCPUs (Intel Xeon).", "r²SCAN+rVV10 relaxation (10 atoms, 3×3×3 k-mesh, 6 steps): 24 s on 4 vCPUs (Intel Xeon).", "r²SCAN+rVV10 relaxation (10 atoms, 5×5×5 k-mesh, 2 steps): 8 s on 16 vCPUs (Intel Xeon).", "r²SCAN+rVV10 single point with band energies (10 atoms, 3×3×3 k-mesh, bands at 37 k-points): 8 s on 16 vCPUs (Intel Xeon).", "r²SCAN+rVV10 single point with band energies, 2 runs (10 atoms, 3×3×3 k-mesh): 22 s (bands at 18 k-points) and 23 s (bands at 15 k-points) on 4 vCPUs (Intel Xeon).", "r²SCAN+rVV10+SOC single point with band energies, 2 runs (10 atoms, 16 k-points): 14 s (bands at 9 k-points) and 15 s (with a search for the band edges over many further k-points) on 16 vCPUs (Intel Xeon).", "Together these used 19 vCPU-minutes."]}}